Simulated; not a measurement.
{"formula": "Ca4As2S", "space_group": "I-42d", "property": "band gap", "method": {"name": "HSE06, without phonons or spin–orbit coupling, but for the values that name the coupling", "program": "dft", "known_error": "In our tests on 150 semiconductors to which it gave 1 to 4 eV, HSE06 missed the measured gap by 0.3 eV on average, and was up to about 1 eV too narrow in ionic ones."}, "notes": ["In our tests on 16 gaps under 4 eV, HSE06 with the coupling was 0.2 eV narrower than measured on average, and it can be 1 eV narrower in an ionic crystal."], "values": {"band_gap_eV": 2.37, "gap_type": "direct", "valence_top_at": "Γ", "conduction_bottom_at": "Γ", "least_direct_gap_eV": 2.37, "band_gap_with_spin_orbit_eV": 2.3}, "structure": {"cell": {"a": 8.803, "c": 8.877}, "sites": [["Ca", "16e", 0.0694, 0.1849, 0.3102], ["As", "8d", 0.3679, 0.25, 0.125], ["S", "4a", 0, 0, 0]], "relaxed_in": "r²SCAN", "starting_structure": "a calculated one from the Alexandria database"}, "ground_state": {"method": "r²SCAN", "program": "dft", "energy_above_hull_meV_per_atom": 17, "band_gap_eV": 2.02, "magnetic_order": "none"}, "notes_on_the_results": {"notes": ["The gap with spin–orbit coupling is HSE06's, less the 0.07 eV that the coupling takes from the gap in r²SCAN on this structure."]}, "run_times": {"this_property": ["HSE06 single point with band energies (14 atoms, 3×3×3 k-mesh, bands at 5 k-points): 44 s on 16 vCPUs (AMD EPYC).", "r²SCAN+SOC single point with band energies (14 atoms, 3×3×3 k-mesh, with a search for the band edges over many further k-points): 48 s on 16 vCPUs (AMD EPYC).", "Together these used 25 vCPU-minutes.", "Of these, the runs added for a study of the band edges with spin–orbit coupling (methods run: r²SCAN+SOC) used 13 vCPU-minutes.", "A calculation may also rest on runs that weren't added for it."]}}